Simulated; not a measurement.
{"formula": "CaPd6Al12", "space_group": "R-3m", "property": "plasma frequency and Fermi velocity", "method": {"name": "r²SCAN", "program": "The DFT code and BoltzTraP2 26.3.1", "known_error": "In our tests on 28 metals, its plasma frequencies missed the measured ones by 13% in the median and were mostly too high, most of all in the magnets Fe and FeSn, at 1.7 and 2.6 times the measured."}, "notes": ["BoltzTraP2 interpolated the bands from 1335 irreducible k-points. The sums over the Fermi surface are at 300 K, without spin–orbit coupling. The plasma frequency is Drude's, unscreened. All electrons are taken to have one mean free path λ, which isn't calculated. Correlations that make electrons heavier are left out."], "structure": {"cell": {"a": 11.348, "c": 8.673}, "sites": [["Ca", "3a", 0, 0, 0], ["Pd", "18h", 0.1415, 0.8585, 0.5796], ["Al", "18g", 0.3838, 0, 0.5], ["Al", "18h", 0.0857, 0.9143, 0.3173]], "relaxed_in": "r²SCAN", "starting_structure": "a calculated one from the Alexandria database"}, "values": {"plasma_frequency_eV": 2.16, "rms_fermi_velocity_1e5_m_per_s": 3.66, "resistivity_times_mean_free_path_1e-16_ohm_m2": 44.8, "lowest_plasma_frequency_eV": 2.1, "highest_plasma_frequency_eV": 2.27, "resistivity_times_mean_free_path_along_best_axis_1e-16_ohm_m2": 40.7, "resistivity_times_mean_free_path_along_worst_axis_1e-16_ohm_m2": 47.1}, "ground_state": {"method": "r²SCAN", "program": "dft", "energy_above_hull_meV_per_atom": 103, "magnetic_order": "none"}, "notes_on_the_results": {"notes": ["The plasma frequency is 2.10 eV in the ab plane and 2.27 along c, with a root mean square of 2.16. On their own k-mesh, these sums have 0.23 states per eV and atom at the Fermi level.", "The resistivity times λ is 47.1 × 10⁻¹⁶ Ω m² in the ab plane and 40.7 along c, with a harmonic mean of 44.8."]}, "run_times": {"this_property": ["r²SCAN single point with band energies, 10 runs (19 atoms, 175 k-points): from 9 s (bands at 34 k-points) to 71 s (bands at 668 k-points) on 16 vCPUs, summing to 6.0 min.", "BoltzTraP2, band interpolation and Boltzmann transport, 5 runs (19 atoms, 5 bands): from 3 s (34 irreducible k-points) to 11 s (1,335 irreducible k-points) on 4 vCPUs (AMD EPYC), summing to 25 s.", "Together these used 98 vCPU-minutes."]}}